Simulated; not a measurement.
{"title": "HF breaking the Si–Si back bond of (*Ge)(*Si)SiF₂, on Si₀.₅Ge₀.₅(100)-(2×1), with one H on each dimer atom (after 1 HF), at site 2", "sort": "cleavage of a back bond", "process": "chemical etching, by neutral molecules or atoms in a vacuum, with no ions, light or solvent", "equation": "(*Ge)(*Si)SiF₂ + HF(g) → (*Ge)SiF₃ + *SiH", "notation": "A star marks an atom that is bound to the rest of the solid, a dot a dangling bond, and (g) one molecule or atom in the gas.", "surface": "Si₀.₅Ge₀.₅(100)-(2×1), with one H on each dimer atom. On the reacting Si atom, F took the place of H. The surface had already been through (*Ge)(*GeH)(*Si)SiF + HF(g) → (*Ge)(*Si)SiF₂ + *GeH₂. Each earlier step gave the lowest such product that a search found, whatever its barrier.", "molecules": ["HF, hydrogen fluoride"], "series": [{"series": "A molecule breaks one of a surface atom's bonds (the etchant: HF; the surface: Si₀.₅Ge₀.₅(100)-(2×1), with one H on each dimer atom; the site: 2; the bond: to *Si (a back bond); the atom's end groups: F₂; the atom's bonds to the solid: 2; the earlier steps: 1 × HF)", "what_changes": "the proton's relay", "here": "none"}, {"series": "A molecule breaks one of a surface atom's bonds (the etchant: HF; the proton's relay: none; the surface: Si₀.₅Ge₀.₅(100)-(2×1), with one H on each dimer atom; the site: 2; the atom's end groups: F₂; the atom's bonds to the solid: 2; the earlier steps: 1 × HF; the kind of bond: one to the solid)", "what_changes": "the bond", "here": "to *Si (a back bond)"}, {"series": "A molecule breaks one of a surface atom's bonds (the etchant: HF; the proton's relay: none; the atom's end groups: F₂; the atom's bonds to the solid: 2; the earlier steps: 1 × HF; the kind of bond: one to the solid)", "what_changes": "the surface and its site, and where an atom has unlike bonds the one that breaks", "here": "Si₀.₅Ge₀.₅(100)-(2×1), with one H on each dimer atom; site 2; (*Ge)(*Si)SiF₂; bond to *Si (a back bond)"}, {"series": "A molecule breaks one of a surface atom's bonds (the etchant: HF; the proton's relay: none; the surface: Si₀.₅Ge₀.₅(100)-(2×1), with one H on each dimer atom; the site: 2; the atom's end groups at first: F; the kind of bond: one to the solid; the earlier steps' gas: HF)", "what_changes": "the number of earlier steps on that atom, and where an atom has unlike bonds the one that breaks", "here": "1, (*Ge)(*Si)SiF₂, bond to *Si (a back bond)"}], "method": {"slab": "The slab was cut from the bulk crystal, with 7 atomic layers and an H-capped back. The lowest 2 layers and their H are held. For this record DFT relaxed all but the 32 held atoms of the slab's 82 (Ge₂₈Si₂₈H₂₄F₂), in a periodic cell of 11.07 by 11.07 Å at 90° (1.22 nm²) that is 25 Å high. The cell's sides and the held atoms' places were set beforehand, with our DFT code, another plane-wave PAW code.", "dft": "Plane-wave PAW DFT in VASP 6.6.1, with a cutoff of 500 eV, a 2×2 mesh of k-points shifted from Γ by 0.5 and 0.5 of a step, Gaussian smearing of 0.01 eV and a dipole correction. Each gas is one molecule in a box, at the same cutoff. The PAW datasets are VASP's F_GW_new, Ge_GW, H_GW and Si, whose projectors are applied in real space on slabs. Structures were converged on r²SCAN+rVV10's own forces, to 0.03 eV/Å unless a doubt says otherwise, by our optimiser, in which a learned potential only chooses the next point. Each energy is then a single point from a fresh start, with its total moment held at a whole number. Where a closed shell on a slab had orbitals that polarise easily, or a narrow gap, a start with opposed moments was tried too, and a triplet if that won, if the gap was narrow or, in r²SCAN+rVV10, if one atom had filled and empty levels close together. A molecule with a small gap was tried at other total moments. Other methods began from r²SCAN+rVV10's moments, and on a slab kept an open shell's total. The lowest state is given, and that search can miss a lower one. The values in HSE06-D3(BJ), rev-vdW-DF2 and RPBE are such single points on r²SCAN+rVV10's structures, and not those methods' own minima or saddles. RPBE has no dispersion term, so can put a state that dispersion binds, as it does a large adsorbed molecule, far too high. Short launches in RPBE start each run, seed its spins, and print the charges of r²SCAN+rVV10's orbitals, which they then hold still. Their energies and forces, of which VASP can warn, aren't used. HSE06's exact exchange is on VASP's coarser grid (PRECFOCK = Fast), which by an estimate puts about 1% of such cases off by 0.02 to 0.05 eV, or over 10% of a small value.", "search": "Paths were searched with the potential PET-MAD (PET-MAD-S 1.6, learned from r²SCAN without spin), with D3(BJ) added. From 1 choice of reacting atoms it relaxed 80 poses with the bonds half made, tried to climb from 1 of them to saddles, and drove the bonds from 26 other starts, and found 0 paths. One of the lowest paths was then tried in DFT. Each saddle has a negative curvature in DFT, and was followed down on both sides. A lower path, or another reaction altogether, may exist. Any barrier between the gas and the path's start wasn't searched for in DFT. Beside those counts, a second search from 21 new starts, with another learned potential, offered DFT one further path. The path that is given came from it. The lowest product was also sought by a second search, from new starts.", "clusters": "A value “on a cluster” is the slab's in HSE06-D3(BJ), plus the named method's less HSE06-D3(BJ)'s on H13F3Ge2Si4, which is cut from each structure around the reacting atoms, with H on its 11 cut bonds. A gas is its own cluster. Those runs are PySCF's, all-electron and scalar-relativistic (X2C), with density fitting and no counterpoise correction. The functionals are in x2c-TZVPPall with added diffuse functions, and the VV10 and rVV10 terms are evaluated on densities that were converged without them. CCSD(T) is on restricted Hartree–Fock orbitals in x2c-TZVPPall, with a frozen core, and without the empty natural orbitals that MP2 and HSE06 hardly fill. MP2 adds those orbitals and the step to x2c-QZVPPall with diffuse functions, without extrapolating. Whatever the cluster leaves out, such as most of a molecule's binding by dispersion, stays the hybrid's. As a test of the cut, the change from r²SCAN+rVV10 to HSE06-D3(BJ) in the barrier differs by 0.00 eV between cluster and slab, or 0% of that value. In six steps of deposition, ωB97M-V's values on a cluster lay a mean 0.07 eV (6%) from its values on the whole slab in our DFT code, mostly binding more, and 0.19 eV (25%) for one adsorption.", "zero_point_terms": "They are harmonic, from the vibrations of 11 atoms at and around the reacting bonds, with all the others held. DFT's are from central differences of 0.03 Å, which soften the turning of an X–H, so that a free H₂'s or HF's reads up to about 200i cm⁻¹. "}, "known_errors": ["Where 17 saddles from the same search were set against experiments, mostly for small molecules on silicon and metals, r²SCAN+rVV10's energy from the gas was off by 0.38 eV on average (70% of their mean size), and too low in 16. Against seven measured activation energies of eliminations from silanes, halodisilanes and germanes in the gas, r²SCAN+rVV10 with zero-point terms was off by 0.18 eV on average (8%), and missed our mark on the changes between like reactions (0.28 eV off, or about 100% of their mean size). On those molecules ωB97M-V (7%) and CCSD(T) (5%) met our marks. The highest step of one atom's removal didn't predict the measured activation energies of eight whole etches of Si and SiO₂, and missed our mark. Three of those, all by halogens or their atoms, had a stage for which no path to a stable product was found, and the other five were off by 0.8 eV on average (about 80%). These checks, and any counts of repeated searches, are from calculations in our DFT code, another code. The quickest 26 of 28 steps that were searched afresh in both codes had the same sort of outcome, though in one a search found only a part of the path. Their r²SCAN+rVV10 barriers and other energies differed by a mean 0.018 eV (under 2%), and by at most 0.05 eV but for two reaction energies (0.13 and 0.28 eV), whose searches probably found different products. The other 2 weren't compared.", "In a random 44 steps with a whole barrier, a harder search from another seed moved that by a mean 0.04 eV (3%), and lowered no highest saddle by over 0.05 eV, but in two it found only a barrier 0.3 or 0.5 eV (5 or 48%) higher. Of eight with a partial or stray path, it lowered one by 1.05 eV (75% of those barriers' mean). Of 11 with no barrier, it gave a saddle in one. ", "Energies are electronic ones, extrapolated to no smearing, with no zero-point, thermal or entropy terms and no spin–orbit coupling. They hold for this slab and coverage, and the slab's size wasn't varied for this case.", "A surface that earlier steps prepared may not be in its lowest form. "], "doubts": ["The alloy is one random arrangement, with each layer half Ge and every dimer Si–Ge, whereas Ge gathers at a real face."], "reacting_bonds": {"mechanism_searched": "The reacting Si atom gains F, and the Si atom from which it parts gains H.", "site_and_mechanism": "directly", "bonds_to_form": ["Si49–F83", "Si42–H84"], "bonds_to_break": ["F83–H84", "Si49–Si42"]}, "outcome": "One saddle was found on the path.", "values": [{"quantity": "barrier", "definition": "The energy of the saddle less that of the adsorbed complex. The path itself starts 0.13 eV above the latter, and no barrier between those two was calculated.", "eV": {"r²SCAN+rVV10": 1.46, "CCSD(T) on a cluster": 1.87, "HSE06-D3(BJ)": 1.68, "rev-vdW-DF2": 1.44, "RPBE": 1.53, "ωB97M-V on a cluster": 1.75}, "agreement": "The slab's 3 methods with dispersion span 0.24 eV, or 16% of r²SCAN+rVV10's value.", "zero_point_term_to_add_eV": {"r²SCAN+rVV10": -0.14}}, {"quantity": "saddle's energy from the gas", "definition": "The energy of the saddle less that of the reactants apart. It's negative where the saddle lies below the gas's level.", "eV": {"r²SCAN+rVV10": 1.16, "CCSD(T) on a cluster": 1.64, "HSE06-D3(BJ)": 1.42, "rev-vdW-DF2": 1.19, "RPBE": 1.54, "ωB97M-V on a cluster": 1.5}, "agreement": "The slab's 3 methods with dispersion agree on the sign, and span 0.26 eV, or 22% of r²SCAN+rVV10's value. RPBE, without dispersion, has the same sign as r²SCAN+rVV10.", "zero_point_term_to_add_eV": {"r²SCAN+rVV10": -0.07}}, {"quantity": "reverse barrier", "definition": "The energy of the saddle less that of the path's end.", "eV": {"r²SCAN+rVV10": 2.47, "CCSD(T) on a cluster": 2.93, "HSE06-D3(BJ)": 2.52, "rev-vdW-DF2": 2.31, "RPBE": 2.35, "ωB97M-V on a cluster": 2.83}, "agreement": "The slab's 3 methods with dispersion span 0.21 eV, or 9% of r²SCAN+rVV10's value.", "zero_point_term_to_add_eV": {"r²SCAN+rVV10": -0.11}}, {"quantity": "adsorption energy", "definition": "The energy of the adsorbed complex less that of the reactants apart. It's negative where the gas binds, before it reacts. Only places near the reacting sites were searched.", "eV": {"r²SCAN+rVV10": -0.3, "CCSD(T) on a cluster": -0.23, "HSE06-D3(BJ)": -0.25, "rev-vdW-DF2": -0.26, "RPBE": 0.01, "ωB97M-V on a cluster": -0.25}, "agreement": "The slab's 3 methods with dispersion agree on the sign, and span 0.05 eV, or 17% of r²SCAN+rVV10's value.", "zero_point_term_to_add_eV": {"r²SCAN+rVV10": 0.06}}, {"quantity": "reaction energy", "definition": "The energy of the path's end less that of the reactants apart. It's negative where the step releases energy. The product is the minimum in which this path ends, and may not be the lowest.", "eV": {"r²SCAN+rVV10": -1.31, "CCSD(T) on a cluster": -1.28, "HSE06-D3(BJ)": -1.09, "rev-vdW-DF2": -1.12, "RPBE": -0.81, "ωB97M-V on a cluster": -1.33}, "agreement": "The slab's 3 methods with dispersion agree on the sign, and span 0.22 eV, or 17% of r²SCAN+rVV10's value. RPBE, without dispersion, has the same sign as r²SCAN+rVV10.", "zero_point_term_to_add_eV": {"r²SCAN+rVV10": 0.04}}], "rate_constants": {"about": "log₁₀ of rates in s⁻¹ over one saddle at one site, by harmonic transition-state theory. Each takes its method's energies, and r²SCAN+rVV10's quantum vibrations of the atoms that the zero-point terms cover, with those under 50 cm⁻¹ raised to that. The spread is that of the methods with dispersion. It isn't the whole error, since tunnelling, other paths, anharmonic motion and the other atoms' entropy are left out. None is given where a barrier is too low for the theory, or from a molecule that the method binds by under 3kT. They haven't been checked against measurements, and aren't rates of growth or etching.", "tables": [{"of": "From the gas over the saddle. It's for a free site and an ideal gas at 1 Torr, and holds while adsorbed molecules mostly desorb again. None is given where they would mostly fill the site.", "rates": [{"celsius": 25, "log10_per_second": {"r²SCAN+rVV10": -15.3, "CCSD(T) on a cluster": -23.4, "HSE06-D3(BJ)": -19.7, "rev-vdW-DF2": -15.7, "RPBE": -21.7, "ωB97M-V on a cluster": -21.0}, "spread_in_decades": 8.1}, {"celsius": 250, "log10_per_second": {"r²SCAN+rVV10": -7.5, "CCSD(T) on a cluster": -12.1, "HSE06-D3(BJ)": -10.0, "rev-vdW-DF2": -7.7, "RPBE": -11.1, "ωB97M-V on a cluster": -10.7}, "spread_in_decades": 4.6}, {"celsius": 600, "log10_per_second": {"r²SCAN+rVV10": -3.2, "CCSD(T) on a cluster": -6.0, "HSE06-D3(BJ)": -4.7, "rev-vdW-DF2": -3.3, "RPBE": -5.4, "ωB97M-V on a cluster": -5.1}, "spread_in_decades": 2.8}]}, {"of": "From the adsorbed complex over the saddle. The molecule can desorb instead, so this doesn't rank gases by how readily they react.", "rates": [{"celsius": 25, "log10_per_second": {"r²SCAN+rVV10": -10.3, "CCSD(T) on a cluster": -17.2, "HSE06-D3(BJ)": -13.9, "rev-vdW-DF2": -10.0, "RPBE": null, "ωB97M-V on a cluster": -15.2}, "spread_in_decades": 7.2}, {"celsius": 250, "log10_per_second": {"r²SCAN+rVV10": -0.7, "CCSD(T) on a cluster": -4.6, "HSE06-D3(BJ)": -2.7, "rev-vdW-DF2": -0.5, "RPBE": null, "ωB97M-V on a cluster": -3.5}, "spread_in_decades": 4.1}, {"celsius": 600, "log10_per_second": {"r²SCAN+rVV10": 4.4, "CCSD(T) on a cluster": null, "HSE06-D3(BJ)": null, "rev-vdW-DF2": null, "RPBE": null, "ωB97M-V on a cluster": null}}]}, {"of": "Backwards from the path's end over the saddle.", "rates": [{"celsius": 25, "log10_per_second": {"r²SCAN+rVV10": -27.4, "CCSD(T) on a cluster": -35.1, "HSE06-D3(BJ)": -28.2, "rev-vdW-DF2": -24.6, "RPBE": -25.4, "ωB97M-V on a cluster": -33.4}, "spread_in_decades": 10.5}, {"celsius": 250, "log10_per_second": {"r²SCAN+rVV10": -10.0, "CCSD(T) on a cluster": -14.4, "HSE06-D3(BJ)": -10.5, "rev-vdW-DF2": -8.4, "RPBE": -8.9, "ωB97M-V on a cluster": -13.5}, "spread_in_decades": 6.0}, {"celsius": 600, "log10_per_second": {"r²SCAN+rVV10": -0.7, "CCSD(T) on a cluster": -3.4, "HSE06-D3(BJ)": -1.0, "rev-vdW-DF2": 0.2, "RPBE": 0.0, "ωB97M-V on a cluster": -2.8}, "spread_in_decades": 3.6}]}]}, "notes": ["A separate search over sites and conformers found no product of this equation alone that lies more than 0.05 eV below this path's."], "states": {"about": "All of these are r²SCAN+rVV10's, unless a key names another method. An atom's number is its place in the cell, and a bonded neighbour is any atom within about 1.3 times the sum of the covalent radii, which at a saddle can be a mere contact. Energies count from the surface before the step, with any arriving gas far away. An imaginary wavenumber is from DFT's curvature along a direction that the optimiser's model gave, so its size is roughly a lower limit. Stiff vibrations are the harmonic ones above 1300 cm⁻¹, of the atoms around the reacting bonds alone. A slab's gap and edges are those of the whole thin slab at its k-points, surface states and underside included, so they aren't the material's own. Those points omit Γ, so they can overstate even the slab's gap, and serve only to compare states. Where a molecule has no bound empty level, its LUMO is a state of its box. The dipole is the whole cell's, and is positive where its positive end is on top. Bader's charges are left out where their basins were doubtful, and on a slab with covalent bonds between like atoms, where their signs can mislead. Hirshfeld's are on another scale, and are usually several times smaller. ", "in_order": [{"state": "the surface before the step", "is": "a minimum", "lengths_Å": {"Si49–Si42": 2.35}, "stiff_vibrations_per_cm": [2095], "bonded_neighbours_Å": {"Si42": "Si49 2.35, Si37 2.36, Si34 2.38, Ge50 2.41", "Si49": "F81 1.60, F80 1.61, Si42 2.35, Ge41 2.39"}, "hirshfeld_charges_e": {"Si42": -0.01, "Si49": 0.33}, "gap_eV": {"r²SCAN+rVV10": 1.72, "HSE06-D3(BJ)": 2.11}, "band_edges_from_the_vacuum_eV": {"r²SCAN+rVV10": {"highest_filled": -5.23, "lowest_empty": -3.51}, "HSE06-D3(BJ)": {"highest_filled": -5.45, "lowest_empty": -3.34}}, "dipole_e_Å": -0.11}, {"state": "the arriving gas", "is": "a molecule of HF", "lengths_Å": {"F83–H84": 0.92}, "stiff_vibrations_per_cm": [4055], "bonded_neighbours_Å": {"F83": "H84 0.92", "H84": "F83 0.92"}, "hirshfeld_charges_e": {"F83": -0.22, "H84": 0.22}, "homo_lumo_gap_eV": {"r²SCAN+rVV10": 9.72, "HSE06-D3(BJ)": 10.73}}, {"state": "the adsorbed complex", "is": "a minimum off the path, the lowest that was found with the gas whole, which may lie at another site", "energy_eV": -0.3, "lengths_Å": {"F83–H84": 0.93, "H84–F80": 1.71, "F83–F80": 2.61}, "stiff_vibrations_per_cm": [2127, 3774], "bonded_neighbours_Å": {"F80": "Si49 1.63", "F83": "H84 0.93", "H84": "F83 0.93"}, "hirshfeld_charges_e": {"F80": -0.14, "F83": -0.2, "H84": 0.14}, "gap_eV": {"r²SCAN+rVV10": 1.72, "HSE06-D3(BJ)": 2.11}, "dipole_e_Å": -0.2}, {"state": "the path's start", "is": "a minimum", "energy_eV": -0.18, "lengths_Å": {"Si49–F83": 3.37, "Si42–H84": 3.28, "F83–H84": 0.94, "Si49–Si42": 2.35}}, {"state": "the saddle", "is": "a saddle", "energy_eV": 1.16, "lengths_Å": {"Si49–F83": 1.84, "Si42–H84": 1.82, "F83–H84": 1.15, "Si49–Si42": 2.74}, "angles_deg": {"H84–F83–Si49": 83, "Si42–Si49–F83": 75, "F83–H84–Si42": 154, "Si49–Si42–H84": 48}, "imaginary_wavenumber_per_cm": 804, "stiff_vibrations_per_cm": [2078], "bonded_neighbours_Å": {"Si42": "H84 1.82, Si37 2.36, Si34 2.39, Si49 2.74, Ge50 2.48", "Si49": "F80 1.60, F81 1.61, F83 1.84, Ge41 2.42, Si42 2.74", "F83": "H84 1.15, Si49 1.84", "H84": "F83 1.15, Si42 1.82"}, "hirshfeld_charges_e": {"Si42": -0.01, "Si49": 0.37, "F83": -0.1, "H84": 0.06}, "gap_eV": {"r²SCAN+rVV10": 1.58, "HSE06-D3(BJ)": 1.96}, "dipole_e_Å": -0.19}, {"state": "the path's end", "is": "a minimum", "energy_eV": -1.31, "lengths_Å": {"Si49–F83": 1.58, "Si42–H84": 1.49, "F83–H84": 2.74, "Si49–Si42": 3.75}, "stiff_vibrations_per_cm": [2101, 2150], "bonded_neighbours_Å": {"Si42": "H84 1.49, Si37 2.33, Si34 2.38, Ge50 2.39", "Si49": "F83 1.58, F81 1.59, F80 1.59, Ge41 2.37", "F83": "Si49 1.58", "H84": "Si42 1.49"}, "hirshfeld_charges_e": {"Si42": 0.06, "Si49": 0.46, "F83": -0.18, "H84": -0.09}, "gap_eV": {"r²SCAN+rVV10": 1.81, "HSE06-D3(BJ)": 2.21}, "dipole_e_Å": -0.18}]}, "structures": {"about": "Positions in Å of the reacting groups and the atoms that hold them, with the vacuum along +z. The minima and saddles are r²SCAN+rVV10's. The slab is periodic in its plane, so two bonded atoms may be printed a cell apart.", "the path's start": "Si34 5.53 8.36 12.63; Si37 8.23 5.50 12.44; Ge41 4.18 4.07 13.93; Si42 6.96 6.91 13.86; Si49 5.43 5.68 15.17; Ge50 8.85 7.77 15.11; F80 4.30 6.66 15.73; F81 6.12 5.08 16.48; F83 5.99 8.65 16.66; H84 6.91 8.50 16.73", "the saddle": "Si34 5.53 8.32 12.66; Si37 8.24 5.50 12.46; Ge41 4.17 4.08 13.94; Si42 6.92 6.82 13.89; Si49 5.27 5.45 15.60; Ge50 8.85 7.81 15.08; F80 4.24 6.63 15.92; F81 5.08 4.36 16.78; F83 6.58 6.15 16.69; H84 6.95 6.60 15.70", "the path's end": "Si34 5.53 8.31 12.64; Si37 8.32 5.52 12.36; Ge41 4.06 4.06 14.00; Si42 7.06 6.88 13.78; Si49 4.38 5.38 15.94; Ge50 8.81 7.77 15.14; F80 4.61 6.95 15.80; F81 2.97 5.30 16.68; F83 5.45 4.87 16.98; H84 6.35 5.84 14.58"}, "run_times": ["search for the lowest product with the learned potential PET-MAD and D3(BJ), 2 runs (82 to 84 atoms): 134 to 272 s each on 16 vCPUs (AMD EPYC).", "relaxations with the learned potential PET-MAD and D3(BJ) (82 atoms): 144 s on 8 vCPUs (AMD EPYC).", "search for the step's paths with the learned potential PET-MAD and D3(BJ) (84 atoms): 4,760 s on 16 vCPUs (AMD EPYC).", "starts for a second search with the learned potential PET-MAD and D3(BJ) (84 atoms): 210 s on 8 vCPUs (AMD EPYC).", "searches for saddles and their ends with a learned potential, and not DFT (84 atoms): 44 s on one shared H100.", "single points on a second search's paths with the learned potential PET-MAD and D3(BJ) (84 atoms): 55 s on 4 vCPUs (AMD EPYC).", "first guesses at the step's saddles with the learned potential PET-MAD and D3(BJ) (84 atoms): 281 s on 16 vCPUs (AMD EPYC).", "relaxations with a learned potential, and not DFT (84 atoms): 66 s on one shared H100.", "checks of the proposed structures with the learned potential PET-MAD and D3(BJ) (84 atoms): 16 s on 8 vCPUs (AMD EPYC).", "single points of a molecule or a capped cluster in HSE06-D3(BJ), ωB97M-V, r²SCAN+rVV10, in a triple-zeta basis, in PySCF, 2 runs (2 to 20 atoms): 10 to 179 s each on 8 vCPUs (AMD EPYC).", "CCSD(T) of a molecule or a capped cluster in a triple-zeta basis, with MP2 in a quadruple-zeta one, in PySCF, 4 runs (20 to 22 atoms): 1,049 to 4,638 s each on 16 vCPUs (AMD EPYC, Intel Xeon).", "CCSD(T) of a molecule or a capped cluster in a triple-zeta basis, with MP2 in a quadruple-zeta one, in PySCF (2 atoms): 10 s on 8 vCPUs (AMD EPYC).", "single points of a molecule or a capped cluster in HSE06-D3(BJ), ωB97M-V, r²SCAN+rVV10, in a triple-zeta basis, in PySCF, 3 runs (22 atoms): 125 to 224 s each on 16 vCPUs (AMD EPYC, Intel Xeon)."]}